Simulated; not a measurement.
{"material": "amorphous Hf₆₇Al₂₂Ti₁₁ oxide", "family": "amorphous high-κ oxides", "design": {"base": "Hf", "second": "Al", "second_percent": 22, "third": "Ti", "third_percent": 11, "fourth": null, "fourth_percent": 0, "nitrogen": 0}, "nominal_atomic_percent": {"Al": 7.61, "Hf": 23.18, "O": 65.4, "Ti": 3.81}, "method": "One cell of this glass, which learned potentials quenched from the melt and DFT then relaxed. One cell's values scatter about the glass's. Springs kept the hot anions from pairing. So fast a quench leaves more disorder than a real glass has, and the composition may really crystallise or unmix. VASP then calculated the cells in r²SCAN+rVV10 at one k-point, without spin. A learned potential proposes how the ions follow a strain or a field, and directions in which it slides are pinned. That can leave one cell's modulus a fifth too high. The moduli are Voigt's averages, an upper bound. Neighbours are counted within 1.32 times the cation's usual distance to its three nearest anions, and their means are over the cations. The mean bond length averages each kind of bond's median. The formation energy is from the elements' crystals and molecules, with no correction. The electrons' responses are plain r²SCAN's. The spectrum is of independent electrons on a finer mesh, with the empty bands raised by HSE06's shift. Tauc's line is fitted where α is 30,000 to 200,000 per cm, and no gap is given where it ends well below the cells' lowest transitions. The index is at 633 nm, from ε∞ in a finite field, with that spectrum's dispersion.", "check_against_measurements": {"summary": "Against measurements on dense films and bulk glasses of oxides and oxynitrides, this method's mean error, and its root-mean-square error in a change, were: density 1% low and 5% (45 cases); Young's modulus 18% low and 21% (29 cases); index 1% high and 3% (34 cases); dielectric constant κ 3% low and 37% (76 cases); Tauc gap 13% low and 23% (31 cases, and 1 with no value). Over amorphous materials of all sorts, they were 1% high and 2% for 50 bond lengths, and 1% high and 13% for 53 coordination numbers. No formation energy or thermal conductivity was compared.", "properties": {"density": {"bar": "met", "least_change_taken_as_resolved": "12%"}, "Young's modulus": {"bar": "missed, with an error in a change of 21% (23% among films), against a bar of 11% and 64% for predicting no change", "least_change_taken_as_resolved": "26%"}, "refractive index": {"bar": "missed, with an error in a change of 4.1% among films, against a bar of 3.5% and 19% for predicting no change", "least_change_taken_as_resolved": "7%"}, "dielectric constant κ": {"bar": "missed, with an error in a change of 37% (45% among films), against a bar of 15% and 90% for predicting no change", "least_change_taken_as_resolved": "57%"}, "Tauc gap": {"bar": "missed, with an error in a change of 23%, against a bar of 9% and 39% for predicting no change", "least_change_taken_as_resolved": "26%"}, "mean bond length": {"bar": "missed, with an error in a change of 2.7% among films, against a bar of 2% and 22% for predicting no change", "least_change_taken_as_resolved": "4%"}, "mean coordination number": {"bar": "missed, with an error in a change of 13% (15% among films), against a bar of 10% and 69% for predicting no change", "least_change_taken_as_resolved": "17%"}}}, "atoms_in_the_cell": {"Al": 8, "Hf": 24, "O": 68, "Ti": 4}, "density_g_per_cm3": 7.81, "youngs_modulus_gpa": 153.9, "mean_coordination": 6.028, "mean_bond_length_angstrom": 2.048, "formation_energy_ev_per_atom": -3.571, "static_dielectric_constant": 16.639, "refractive_index": 2.051, "tauc_gap_ev": 4.193, "bulk_modulus_gpa": 133.911, "shear_modulus_gpa": 58.81, "electronic_dielectric_constant": 4.083, "hse06_gap_between_levels_at_gamma_ev": 4.304, "failures": [], "structure_from_the_learned_potential": {"cubic_cell_side_angstrom": 10.778, "positions_angstrom": {"Al": [[9.022, 4.065, 2.914], [9.669, 9.288, 5.037], [2.196, 2.171, 7.473], [0.001, 5.313, 8.397], [9.202, 7.904, 7.689], [2.116, 2.306, 1.69], [6.469, 6.746, 6.804], [0.48, 0.097, 1.614]], "Hf": [[1.004, 5.337, 2.922], [2.689, 4.364, 9.586], [5.012, 0.68, 3.001], [5.944, 5.88, 3.279], [9.018, 5.139, 5.757], [1.545, 0.573, 4.481], [6.342, 8.837, 4.708], [3.126, 7.544, 9.176], [5.686, 5.635, 10.165], [5.137, 1.862, 8.041], [1.826, 6.698, 5.902], [8.761, 8.67, 1.92], [3.99, 9.698, 6.759], [3.476, 10.39, 10.717], [7.773, 3.728, 8.4], [6.286, 8.905, 9.315], [8.076, 0.465, 8.475], [8.526, 1.13, 4.384], [2.473, 8.234, 2.366], [3.361, 3.353, 4.756], [0.315, 7.702, 10.579], [5.62, 8.422, 1.506], [0.164, 2.372, 9.767], [8.326, 1.518, 1.083]], "O": [[10.302, 4.687, 1.815], [10.253, 4.451, 9.986], [10.29, 1.307, 0.558], [7.825, 0.268, 10.39], [6.473, 1.585, 4.286], [6.045, 10.748, 8.25], [4.324, 1.373, 9.955], [1.662, 3.206, 0.198], [3.851, 9.802, 1.954], [8.922, 2.31, 9.302], [1.346, 6.72, 1.459], [9.459, 6.944, 0.851], [6.289, 6.92, 8.565], [8.412, 2.933, 5.389], [6.163, 5.961, 1.3], [8.733, 10.737, 2.404], [9.947, 6.921, 8.95], [9.855, 0.259, 7.636], [7.681, 5.217, 9.795], [9.073, 2.327, 2.95], [1.651, 7.086, 3.974], [0.975, 8.934, 8.919], [5.849, 6.792, 5.108], [5.796, 8.588, 6.765], [7.063, 7.67, 3.014], [4.228, 4.245, 0.247], [1.535, 6.169, 9.408], [1.909, 0.607, 0.654], [9.43, 4.391, 7.539], [1.397, 9.818, 3.037], [4.281, 7.292, 2.744], [0.939, 1.508, 2.78], [6.282, 1.73, 1.526], [3.914, 9.403, 8.87], [1.116, 3.706, 8.317], [3.028, 7.78, 7.084], [2.305, 3.813, 2.937], [7.103, 2.058, 7.418], [10.287, 4.802, 4.238], [10.316, 0.199, 4.864], [3.48, 3.138, 8.246], [5.426, 9.953, 0.123], [10.52, 9.315, 0.92], [8.27, 6.979, 6.458], [8.145, 3.776, 1.209], [1.265, 1.093, 8.544], [7.312, 8.397, 0.366], [4.002, 5.74, 8.883], [7.688, 4.869, 3.911], [6.255, 9.89, 2.865], [0.185, 5.992, 6.663], [8.15, 9.11, 8.444], [9.642, 8.268, 3.647], [6.942, 4.785, 6.65], [4.655, 9.946, 4.839], [5.18, 4.068, 3.926], [7.98, 9.933, 5.186], [1.791, 2.308, 5.755], [2.376, 8.524, 0.188], [4.778, 7.509, 10.501], [6.004, 3.299, 9.497], [4.942, 2.903, 6.124], [3.432, 1.361, 4.091], [3.619, 0.844, 7.205], [2.735, 5.056, 5.54], [10.361, 8.708, 6.565], [3.866, 1.919, 1.675], [1.899, 10.082, 6.171]], "Ti": [[9.043, 5.158, 0.335], [6.488, 3.313, 5.208], [0.62, 10.133, 7.622], [5.066, 2.548, 0.366]]}}, "structure_relaxed_by_dft": {"cubic_cell_side_angstrom": 10.711, "positions_angstrom": {"Al": [[8.934, 4.097, 2.868], [9.607, 9.287, 5.068], [2.257, 2.15, 7.401], [0.015, 5.26, 8.326], [9.125, 7.866, 7.681], [2.021, 2.175, 1.637], [6.422, 6.694, 6.762], [0.227, 0.101, 1.702]], "Hf": [[1.019, 5.249, 2.873], [2.629, 4.284, 9.528], [5.011, 0.605, 2.932], [5.832, 5.839, 3.26], [8.975, 5.109, 5.711], [1.545, 0.559, 4.472], [6.376, 8.768, 4.674], [3.103, 7.503, 9.102], [5.625, 5.594, 10.098], [5.141, 1.891, 7.948], [1.849, 6.651, 5.842], [8.653, 8.648, 1.934], [4.047, 9.647, 6.711], [3.396, 10.394, 10.657], [7.717, 3.764, 8.355], [6.228, 8.887, 9.29], [8.019, 0.482, 8.503], [8.514, 1.148, 4.305], [2.419, 8.194, 2.355], [3.355, 3.288, 4.666], [0.317, 7.629, 10.543], [5.55, 8.33, 1.496], [0.09, 2.219, 9.526], [8.272, 1.676, 0.93]], "O": [[10.251, 4.612, 1.754], [10.186, 4.373, 9.873], [10.222, 1.329, 0.501], [7.694, 0.198, 10.386], [6.458, 1.562, 4.245], [5.996, 10.696, 8.187], [4.291, 1.374, 9.825], [1.629, 3.023, 0.099], [3.845, 9.713, 2.003], [8.674, 2.344, 9.498], [1.341, 6.628, 1.418], [9.387, 6.898, 0.9], [6.204, 6.911, 8.507], [8.4, 2.93, 5.32], [6.043, 5.963, 1.293], [8.997, 10.703, 2.368], [9.862, 6.857, 8.921], [9.985, 0.564, 8.082], [7.626, 5.265, 9.704], [8.912, 2.362, 2.827], [1.605, 7.016, 3.929], [1.052, 8.821, 8.856], [5.775, 6.738, 5.088], [5.826, 8.56, 6.706], [6.997, 7.57, 2.996], [4.152, 4.203, 0.28], [1.508, 6.085, 9.297], [1.782, 0.455, 0.786], [9.416, 4.281, 7.462], [1.34, 9.712, 3.128], [4.207, 7.224, 2.762], [0.844, 1.504, 2.828], [6.24, 1.744, 1.504], [3.878, 9.372, 8.804], [1.104, 3.591, 8.204], [3.081, 7.714, 7.0], [2.304, 3.71, 2.85], [7.128, 2.06, 7.393], [10.204, 4.782, 4.167], [10.263, 0.263, 4.982], [3.501, 3.159, 8.148], [5.337, 9.902, 0.156], [10.433, 9.216, 0.897], [8.222, 6.965, 6.42], [8.008, 3.875, 1.183], [1.563, 0.981, 8.555], [7.25, 8.326, 0.361], [3.956, 5.682, 8.851], [7.608, 4.848, 3.909], [6.408, 9.831, 2.786], [0.177, 5.999, 6.612], [8.118, 9.103, 8.411], [9.507, 8.246, 3.697], [6.924, 4.776, 6.621], [4.687, 9.858, 4.744], [5.142, 3.985, 3.803], [7.936, 9.954, 5.196], [1.799, 2.294, 5.704], [2.368, 8.463, 0.201], [4.732, 7.481, 10.427], [5.943, 3.338, 9.43], [4.951, 2.933, 6.042], [3.433, 1.315, 4.021], [3.687, 0.879, 7.024], [2.707, 4.998, 5.432], [10.234, 8.812, 6.647], [3.792, 1.746, 1.576], [1.913, 10.004, 6.188]], "Ti": [[9.007, 5.158, 0.291], [6.473, 3.289, 5.09], [0.712, 10.105, 7.67], [4.991, 2.526, 0.357]]}}, "run_times": ["melt and quench on the learned potential PET-MAD-S 1.6 (with VASP's single points, to correct its pressure), 6 runs (101 to 104 atoms): 5,218 to 8,791 s each on 4 vCPUs (AMD EPYC).", "r²SCAN+rVV10 relaxation in VASP, 6 runs (101 to 104 atoms): 332 to 3,915 s each on 16 vCPUs (AMD EPYC).", "r²SCAN response to a field in VASP, 4 runs (101 to 104 atoms): 805 to 1,713 s each on 16 vCPUs (AMD EPYC, Intel Xeon).", "r²SCAN+rVV10 force constants in VASP, 4 runs (101 to 104 atoms): 644 to 1,142 s each on 16 vCPUs (AMD EPYC).", "r²SCAN+rVV10 elastic constants in VASP, 6 runs (101 to 104 atoms): 1,234 to 1,536 s each on 16 vCPUs (AMD EPYC, Intel Xeon).", "HSE06 levels in VASP, 4 runs (101 to 104 atoms): 154 to 357 s each on 16 vCPUs (AMD EPYC, Intel Xeon).", "r²SCAN optical spectrum in VASP, 4 runs (101 to 104 atoms): 533 to 831 s each on 16 vCPUs (AMD EPYC, Intel Xeon)."]}